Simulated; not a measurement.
{"formula": "In6IBr5", "space_group": "C2/m", "property": "refractive index and optical absorption", "method": {"name": "r²SCAN+rVV10 by independent particles, moved to HSE06's gap, without excitons, local fields, phonons or spin–orbit coupling", "program": "dft", "known_error": "In our tests on 54 crystals with direct gaps over 1.2 eV, it missed the refractive index measured below the gap by 3% on average, while Abbe numbers were about a quarter too high, and absorption near the edge was often only half the measured."}, "notes": ["If p, d or f levels of I form a band edge, spin–orbit coupling mixes them, which can shrink the spread between polarisations.", "The onsets share the error of HSE06's gap. In our tests on 31 oxides and halides of Zn, Cd, Ga, In, Ge, Sn or Sb, HSE06's gap was nearly always narrower than the measured one, by 0.55 eV on average."], "caution": "Some of these results are doubtful; see the notes after them.", "structure": {"cell": {"a": 7.282, "b": 15.472, "c": 8.022, "beta": 115.71}, "sites": [["In", "4i", 0.3015, 0, 0.7777], ["In", "8j", 0.2195, 0.3277, 0.7214], ["I", "2a", 0, 0, 0], ["Br", "2d", 0, 0.5, 0.5], ["Br", "4g", 0, 0.3072, 0], ["Br", "4h", 0, 0.1321, 0.5]], "relaxed_in": "r²SCAN+rVV10", "starting_structure": "a calculated one from the Alexandria database"}, "values": {"refractive_index_at_long_wavelengths": 2.67, "electronic_permittivity": 7.15, "refractive_index_at_589_nm": 3.17, "refractive_index_at_589_nm_by_polarisation": {"at 4° from a": 3.1, "along b": 3.13, "nearly perpendicular to the ab plane": 3.27}, "birefringence_at_long_wavelengths": 0.181, "birefringence_at_589_nm": 0.162, "abbe_number": null, "onset_of_direct_absorption_at_1_per_μm_eV": 1.37, "onset_above_band_gap_eV": 0.23, "onset_of_direct_absorption_at_10_per_μm_eV": 2.37, "direct_absorption_at_589_nm_per_μm": 5.5, "efficiency_of_an_ideal_solar_cell_0.5_μm_thick_by_direct_absorption_percent": 26.8}, "ground_state": {"method": "r²SCAN+rVV10", "program": "dft", "energy_above_hull_meV_per_atom": 63, "magnetic_order": "none"}, "notes_on_the_results": {"notes": ["Every transition is moved up by 0.30 eV, which makes the least direct gap 1.14 eV, as in HSE06. That is also its band gap.", "The transition across r²SCAN+rVV10's least direct gap, at Γ, is allowed: its Kane energy 2|p|²/m is 1.39 eV, as a mean over polarisations.", "Some polarisation reaches 1 per μm at 1.17 eV, and at 1.97 eV all of them do, a spread of 0.80 eV. The first polarisation lies at 45° from c and the last at 32° from a, 77° apart.", "Up to 8 eV, the mean ε₂, smoothed by 0.1 eV, has a peak of 9.9 at 4.6 eV.", "Light of 589 nm lies above the direct gap, so the index there is the real part of a complex one, which we haven't tested and which can change fast with the wavelength. The mean index rises by 0.2901 from 656 to 486 nm, for an Abbe number of 7.5, which doesn't count, since the crystal absorbs at or near those wavelengths.", "Sunlight (AM1.5G) offers 42.7 mA/cm² above the band gap of 1.14 eV, of which a film 500 nm thick on a mirror, with no reflection at its front, absorbs 34.4. With only the radiative loss of a perfect absorber with that gap, a film's efficiency would be 26.8%.", "The remaining notes are on the crystal's structure and ground state.", "The crystal's relaxation moved far from the starting structure.", "At its size, the gap in r²SCAN+rVV10 is typically 20 to 40% too narrow, by our tests, and can be under half the real one."]}, "run_times": {"this_property": ["HSE06 single point (12 atoms, 48 k-points): 11 s on 32 vCPUs (AMD EPYC).", "r²SCAN+rVV10 single point with independent-particle optics (12 atoms, 90 k-points, 135 bands, k·p interpolation between the k-points): 51 s on 16 vCPUs (Intel Xeon).", "r²SCAN+rVV10 single point with independent-particle optics (12 atoms, 90 k-points, 1 k-point for the optics, 21 empty bands): 16 s on 16 vCPUs (Intel Xeon).", "Together these used 24 vCPU-minutes."]}}